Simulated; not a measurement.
{"formula": "Li3Tl3PdO8", "space_group": "R-3m", "property": "relaxed structure and formation energy", "method": {"name": "r²SCAN", "program": "our DFT code", "known_error": "On oxides and halides in our tests, it missed measured formation enthalpies by 0.07 eV per atom and volumes by 1% on average. Its competing phases and elements may have used any of our builds. Put on one zero, their energies agreed within 0.13 meV per atom in nine of ten, but about one magnetic run in fifty ended in another state."}, "notes": ["The values with spin–orbit coupling rest on a further run, with no atom moved. All the others leave it out. In our tests on six compounds, our DFT code and VASP differed by 0.01 eV per atom on average in the coupling's effect on the formation energy.", "The hull is built from a list of measured and predicted phases of these elements, in the same method. Most of those were relaxed by a learned potential and then loosely by DFT, which in a few left the potential's cell as it was.", "In our tests the cohesive energies of 22 transition metals missed by 0.4 eV per atom on average, and a compound carries its elements' errors in proportion.", "Without spin–orbit coupling, which lowers free atoms of Tl, Pb, Bi and Po, the cohesive energy is too high.", "A label such as O1 counts that element's sites, in the structure's order.", "The formation energy is relative to bcc Li, hcp Tl, fcc Pd (ferromagnetic in r²SCAN, unlike the real metal; the moments lower that metal by about 10 meV per Pd atom) and O₂ molecules.", "Our list of phases has no other structure of this formula, so none was compared.", "In our tests on compounds of Rh, Ir, Pd, Pt or Au with oxygen or a halogen, the gap in r²SCAN was typically 30 to 50% narrower than HSE06's, which may itself be too wide."], "values": {"formation_energy_eV_per_atom": -1.129, "energy_above_hull_meV_per_atom": 50, "cohesive_energy_eV_per_atom": 3.65, "band_gap_eV": 1.4, "gap_is_direct": true, "least_direct_gap_eV": 1.4, "density_g_per_cm3": 7.9, "volume_Å3_per_atom": 12.16, "magnetic_order": "none", "formation_energy_with_spin_orbit_eV_per_atom": -1.111, "band_gap_with_spin_orbit_eV": 1.36, "least_direct_gap_with_spin_orbit_eV": 1.36, "dimensions_of_bonding": 3, "is_polar": false, "nearest_neighbours_Å": {"Pd–O": 2.01, "Li–O": 2.22, "Tl–O": 2.26}, "neighbours": {"Li": "6 O (4 at 2.22 and 2 at 2.25 Å) [LiO₆ octahedron, angles 80 to 100°]", "Tl": "6 O (2 at 2.26 and 4 at 2.31 Å) [TlO₆ octahedron, angles 75 to 105°]", "Pd": "6 O at 2.01 Å [PdO₆ octahedron]", "O1": "3 Li at 2.25 Å and 3 Tl at 2.26 Å", "O2": "1 Pd at 2.01 Å, 2 Li at 2.22 Å and 2 Tl at 2.31 Å"}, "shortest_distances_of_other_pairs_Å": {"Li–Tl": 3.1, "Li–Pd": 3.1, "Li–Li": 3.27, "Tl–Tl": 3.27, "Tl–Pd": 3.27}, "lowest_mixture_of_other_formulas": [{"formula": "Li2PdO3", "space_group": "C2/m", "share_of_atoms": 0.4, "formation_energy_eV_per_atom": -1.443, "structure_is_from": "the Materials Project"}, {"formula": "Tl2O3", "space_group": "Ia-3", "share_of_atoms": 0.333, "formation_energy_eV_per_atom": -0.783, "structure_is_from": "the Materials Project"}, {"formula": "LiTlO2", "space_group": "P4/nmm", "share_of_atoms": 0.267, "formation_energy_eV_per_atom": -1.279, "structure_is_from": "our own calculations"}], "energy_above_that_mixture_meV_per_atom": 50}, "structure": {"cell": {"a": 6.542, "c": 14.771}, "sites": [["Li", "9d", 0.5, 0, 0.5], ["Tl", "9e", 0.5, 0, 0], ["Pd", "3a", 0, 0, 0], ["O", "6c", 0, 0, 0.2496], ["O", "18h", 0.1459, 0.8541, 0.0769]], "relaxed_in": "r²SCAN", "before_relaxation": {"source": "a guess, made by putting other elements into a known structure and scaling its cell", "space_group": "R-3m", "cell": {"a": 6.461, "c": 16.03}, "sites": [["Li", "9d", 0.5, 0, 0.5], ["Tl", "9e", 0.5, 0, 0], ["Pd", "3a", 0, 0, 0], ["O", "6c", 0, 0, 0.2579], ["O", "18h", 0.147, 0.853, 0.0675]]}}, "notes_on_the_results": {"notes": ["DFT reaches this structure both by itself and after a learned potential has taken the relaxation's first steps. No distortion of lower symmetry was looked for, except any that an order of spins or orbitals brings, so the crystal may be unstable against one.", "Through its 6 O, Li shares edges with 4 Li, 4 Tl and 2 Pd, and corners with 6 Tl. Through its 6 O, Tl shares edges with 4 Li, 4 Tl and 2 Pd, and corners with 6 Li. Through its 6 O, Pd shares edges with 6 Li and 6 Tl.", "No moments survive from a start with parallel spins.", "The band gap is direct, at Γ."]}, "run_times": {"relaxation_and_ground_state": ["The learned potential PET-MAD, first guess at the structure, which DFT may not use (15 atoms): 12 s on 4 vCPUs (Intel Xeon).", "Our DFT code, r²SCAN single point, 4 runs (15 atoms): from 8 s (50 k-points) to 19 s (6×6×6 k-mesh) on 4 vCPUs (Intel Xeon), summing to 62 s.", "Our DFT code, r²SCAN relaxation, 3 runs (15 atoms): from 8 s (50 k-points, 2 steps) to 24 s (4×4×4 k-mesh, 6 steps) on 4 vCPUs (Intel Xeon), summing to 47 s.", "Our DFT code, r²SCAN single point with band energies, 2 runs (15 atoms, 4×4×4 k-mesh): 9 s (bands at 3 k-points) and 15 s (bands at 60 k-points) on 4 vCPUs (Intel Xeon).", "Our DFT code, r²SCAN+SOC single point with band energies (15 atoms, 50 k-points, bands at 7 k-points): 8 s on 16 vCPUs (Intel Xeon).", "Together these used 12 vCPU-minutes."]}}